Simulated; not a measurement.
{"formula": "Pt11In5", "space_group": "P2/m", "property": "plasma frequency and Fermi velocity", "method": {"name": "r²SCAN", "program": "The DFT code and BoltzTraP2 26.3.1", "known_error": "In our tests on 28 metals, its plasma frequencies missed the measured ones by 13% in the median and were mostly too high, most of all in the magnets Fe and FeSn, at 1.7 and 2.6 times the measured."}, "notes": ["BoltzTraP2 interpolated the bands from 4386 irreducible k-points. The sums over the Fermi surface are at 300 K, without spin–orbit coupling. The plasma frequency is Drude's, unscreened. All electrons are taken to have one mean free path λ, which isn't calculated. Correlations that make electrons heavier are left out."], "values": {"plasma_frequency_eV": 2.41, "rms_fermi_velocity_1e5_m_per_s": 2.85, "resistivity_times_mean_free_path_1e-16_ohm_m2": 26.5, "lowest_plasma_frequency_eV": 2.26, "highest_plasma_frequency_eV": 2.51, "resistivity_times_mean_free_path_along_best_axis_1e-16_ohm_m2": 23.4, "resistivity_times_mean_free_path_along_worst_axis_1e-16_ohm_m2": 33.7}, "structure": {"cell": {"a": 5.693, "b": 4.077, "c": 11.4, "beta": 92}, "sites": [["Pt", "1a", 0, 0, 0], ["Pt", "1c", 0, 0, 0.5], ["Pt", "1d", 0.5, 0, 0], ["Pt", "2m", 0.0204, 0, 0.247], ["Pt", "2m", 0.4835, 0, 0.747], ["Pt", "2n", 0.2482, 0.5, 0.8799], ["Pt", "2n", 0.2747, 0.5, 0.3827], ["In", "1g", 0.5, 0, 0.5], ["In", "2n", 0.2126, 0.5, 0.6394], ["In", "2n", 0.257, 0.5, 0.1262]], "relaxed_in": "r²SCAN", "starting_structure": "a calculated one from the Materials Project"}, "ground_state": {"method": "r²SCAN", "program": "dft", "energy_above_hull_meV_per_atom": 18, "magnetic_order": "none"}, "notes_on_the_results": {"notes": ["The plasma frequency is 2.51 eV along b, 2.46 at 19° from the normal to the bc plane and 2.26 at 19° from c, with a root mean square of 2.41. On their own k-mesh, these sums have 0.45 states per eV and atom at the Fermi level.", "The resistivity times λ is 23.4 × 10⁻¹⁶ Ω m² along b, 24.7 at 11° from the normal to the bc plane and 33.7 at 11° from c, with a harmonic mean of 26.5."]}, "run_times": {"this_property": ["r²SCAN single point with band energies, 16 runs (16 atoms, 168 k-points): from 11 s (bands at 82 k-points) to 2.1 min (bands at 562 k-points) on 16 vCPUs, summing to 18 min.", "BoltzTraP2, band interpolation and Boltzmann transport, 4 runs (16 atoms, 9 bands): from 4 s (82 irreducible k-points) to 17 s (1,630 irreducible k-points) on 4 vCPUs (Intel Xeon), summing to 33 s.", "BoltzTraP2, band interpolation and Boltzmann transport (16 atoms, 9 bands, 4,386 irreducible k-points): 49 s on 32 vCPUs (AMD EPYC).", "Together these used 5.2 vCPU-hours."]}}